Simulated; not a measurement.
{"formula": "Pt2FeGe", "space_group": "Fmmm", "property": "plasma frequency and Fermi velocity", "method": {"name": "r²SCAN", "program": "The DFT code and BoltzTraP2 26.3.1", "known_error": "In our tests on 28 metals, its plasma frequencies missed the measured ones by 13% in the median and were mostly too high, most of all in the magnets Fe and FeSn, at 1.7 and 2.6 times the measured."}, "notes": ["BoltzTraP2 interpolated the bands from 414 irreducible k-points. The sums over the Fermi surface are at 300 K, without spin–orbit coupling. The plasma frequency is Drude's, unscreened. All electrons are taken to have one mean free path λ, which isn't calculated. Correlations that make electrons heavier are left out.", "These are the figures of the magnetic order that is given, and can change much with that order.", "The remaining notes are on the crystal's structure and ground state.", "r²SCAN puts the magnetic metals Cr, Fe and Co too low in energy beside many of their compounds, so one that has been made can seem unstable, most of all where that element is among its competing phases.", "r²SCAN can give a metal moments that are too large, or that the real one lacks, and can choose the wrong order."], "structure": {"cell": {"a": 7.275, "b": 7.724, "c": 8.272}, "sites": [["Pt", "8f", 0.25, 0.25, 0.25], ["Pt", "8h", 0, 0.1956, 0], ["Fe", "8g", 0.3274, 0, 0], ["Ge", "8i", 0, 0, 0.2408]], "relaxed_in": "r²SCAN", "starting_structure": "a calculated one from the Alexandria database"}, "values": {"plasma_frequency_eV": 2.7, "rms_fermi_velocity_1e5_m_per_s": 3.68, "resistivity_times_mean_free_path_1e-16_ohm_m2": 26.7, "lowest_plasma_frequency_eV": 2.46, "highest_plasma_frequency_eV": 2.97, "resistivity_times_mean_free_path_along_best_axis_1e-16_ohm_m2": 21.4, "resistivity_times_mean_free_path_along_worst_axis_1e-16_ohm_m2": 32.3}, "ground_state": {"method": "r²SCAN", "program": "dft", "energy_above_hull_meV_per_atom": 121, "magnetic_order": "antiferromagnetic"}, "notes_on_the_results": {"notes": ["The plasma frequency is 2.97 eV along a, 2.66 along c and 2.46 along b, with a root mean square of 2.70. On their own k-mesh, these sums have 0.30 states per eV and atom at the Fermi level.", "The resistivity times λ is 21.4 × 10⁻¹⁶ Ω m² along a, 28.8 along c and 32.3 along b, with a harmonic mean of 26.7."]}, "run_times": {"this_property": ["r²SCAN single point with band energies, 5 runs (16 atoms, 392 k-points, spin-polarised): from 43 s (bands at 69 k-points) to 88 s (bands at 320 k-points) on 16 vCPUs (AMD EPYC), summing to 5.4 min.", "BoltzTraP2, band interpolation and Boltzmann transport, 3 runs (16 atoms): from 5 s (14 bands, 414 irreducible k-points) to 6 s (12 bands, 172 irreducible k-points) on 4 vCPUs (Intel Xeon), summing to 17 s.", "Together these used 87 vCPU-minutes."]}}